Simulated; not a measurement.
{"formula": "La2MgRh4P3", "space_group": "P-4m2", "property": "relaxed structure and formation energy", "method": {"name": "r²SCAN", "program": "dft", "known_error": "On compounds other than oxides and halides in our tests, it missed measured formation enthalpies by 0.06 eV per atom and volumes by 1.6% on average. Its competing phases and elements may have used any of our builds. Put on one zero, their energies agreed within 0.13 meV per atom in nine of ten, but about one magnetic run in fifty ended in another state."}, "notes": ["A learned potential took the relaxation's first steps, and DFT finished it. No distortion of lower symmetry was looked for, except any that an order of spins or orbitals brings, so the crystal may be unstable against one.", "The hull is built from a list of measured and predicted phases of these elements, in the same method. Most of those were relaxed by a learned potential and then loosely by DFT, which in a few left the potential's cell as it was.", "In our tests the cohesive energies of 22 transition metals missed by 0.4 eV per atom on average, and a compound carries its elements' errors in proportion.", "The states at the Fermi level are averaged over about 0.1 eV.", "A label such as Rh1 counts that element's sites, in the structure's order.", "Our list of phases has no other structure of this formula, so none was compared."], "structure": {"cell": {"a": 4.073, "c": 10.46}, "sites": [["La", "2g", 0, 0.5, 0.2536], ["Mg", "1a", 0, 0, 0], ["Rh", "1c", 0.5, 0.5, 0.5], ["Rh", "1d", 0, 0, 0.5], ["Rh", "2g", 0, 0.5, 0.8523], ["P", "1b", 0.5, 0.5, 0], ["P", "2g", 0, 0.5, 0.6282]], "relaxed_in": "r²SCAN", "before_relaxation": {"source": "a calculated one from the Alexandria database", "space_group": "P-4m2", "cell": {"a": 4.072, "c": 10.623}, "sites": [["La", "2g", 0, 0.5, 0.2542], ["Mg", "1a", 0, 0, 0], ["Rh", "1c", 0.5, 0.5, 0.5], ["Rh", "1d", 0, 0, 0.5], ["Rh", "2g", 0, 0.5, 0.8489], ["P", "1b", 0.5, 0.5, 0], ["P", "2g", 0, 0.5, 0.628]]}}, "values": {"formation_energy_eV_per_atom": -1.114, "energy_above_hull_meV_per_atom": 57, "cohesive_energy_eV_per_atom": 5.26, "band_gap_eV": 0.0, "states_at_fermi_level_per_eV_per_atom": 0.43, "unenhanced_sommerfeld_coefficient_mJ_per_K2_per_mol_of_atoms": 1.02, "density_g_per_cm3": 7.72, "volume_Å3_per_atom": 17.36, "magnetic_order": "none", "dimensions_of_bonding": 3, "is_polar": false, "nearest_neighbours_Å": {"Rh–P": 2.34, "Mg–Rh": 2.56, "La–Rh": 3.09}, "neighbours": {"La": "8 Rh (4 at 3.09 and 4 at 3.28 Å), 6 P (4 at 3.13 and 2 at 3.34 Å) and 2 Mg at 3.34 Å [LaP₆ trigonal prism; 1 more P at 3.92 Å]", "Mg": "4 Rh at 2.56 Å, 4 P at 2.88 Å and 4 La at 3.34 Å", "Rh1 and Rh2": "4 P at 2.44 Å, 4 Rh at 2.88 Å and 4 La at 3.28 Å [RhP₄ tetrahedron]", "Rh3": "3 P (1 at 2.34 and 2 at 2.56 Å), 2 Mg at 2.56 Å and 4 La at 3.09 Å", "P1": "4 Rh at 2.56 Å, 4 Mg at 2.88 Å and 4 La at 3.34 Å [distorted PRh₄Mg₄La₄ cuboctahedron]", "P2": "5 Rh (1 at 2.34 and 4 at 2.44 Å) and 4 La at 3.13 Å"}, "lowest_mixture_of_other_formulas": [{"formula": "La7Rh17P12", "space_group": "C2/m", "share_of_atoms": 0.576, "formation_energy_eV_per_atom": -1.214, "structure_is_by_analogy": true}, {"formula": "Mg5Rh6P", "space_group": "Immm", "share_of_atoms": 0.24, "formation_energy_eV_per_atom": -0.612, "structure_is_from": "Alexandria"}, {"formula": "LaP", "space_group": "Fm-3m", "share_of_atoms": 0.16, "formation_energy_eV_per_atom": -1.823, "structure_is_from": "the Materials Project"}, {"formula": "LaRhP", "space_group": "I4_1md", "share_of_atoms": 0.024, "formation_energy_eV_per_atom": -1.399, "structure_is_from": "the Materials Project"}], "energy_above_that_mixture_meV_per_atom": 57}, "notes_on_the_results": {"notes": ["Through its 6 P, La shares faces with 2 La, edges with 2 La, 2 Mg and 9 Rh, and corners with 8 La (La–P–La 129 to 134°), 4 Mg and 10 Rh. Through its 4 P, Mg shares edges with 4 La, 4 Mg and 4 Rh, and corners with 8 La, 4 Mg (Mg–P–Mg 180°) and 8 Rh. Through their 4 P, Rh1 and Rh2 each share edges with 4 La and 4 Rh, and corners with 8 La and 8 Rh (Rh–P–Rh 113 to 123°). Through its 3 P, Rh3 shares edges with 5 La and 2 Mg, and corners with 2 La, 4 Mg and 10 Rh (Rh–P–Rh 106 to 123°).", "The formation energy is relative to double hcp La, hcp Mg, fcc Rh and black P (measured enthalpies usually start from red P or else from white P, which lies higher).", "No lower state came from starting with parallel or opposed spins."]}, "run_times": {"relaxation_and_ground_state": ["The learned potential PET-MAD, first guess at the structure, which DFT may not use (10 atoms): 11 s on 4 vCPUs (AMD EPYC).", "r²SCAN single point, 10 runs: from 9 s (10 atoms, 196 k-points, light settings) to 43 s (20 atoms, 98 k-points, spin-polarised, light settings) on 4 vCPUs (AMD EPYC), summing to 3.2 min.", "r²SCAN single point, 2 runs (20 atoms, spin-polarised, light settings): 22 s (108 k-points) and 30 s (128 k-points) on 16 vCPUs (AMD EPYC).", "r²SCAN relaxation (10 atoms, 256 k-points, 8 steps): 19 s on 16 vCPUs (AMD EPYC).", "r²SCAN single point with band energies (10 atoms, 256 k-points, bands at 126 k-points): 12 s on 16 vCPUs (AMD EPYC).", "Together these used 36 vCPU-minutes."]}}